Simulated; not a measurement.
{"film": "amorphous In–Ga–Zn oxide (In:Ga:Zn = 5:1:3)", "defect": "an oxygen vacancy", "series": "Oxygen vacancies in amorphous In–Ga–Zn oxide (In:Ga:Zn = 5:1:3), from site to site", "method": "Plane-wave PAW DFT in our DFT code, at the one k-point (¼, ¼, ¼) and at the film's own fixed lattice. r²SCAN found the structures, with the middle of a smooth cutoff at 330 eV in the searches and then at 540 eV. HSE06, DD-PBE0 and HISS are single points at those structures, at 510 eV. DD-PBE0 has 1/ε∞ = 0.255 of exact exchange, by the film's calculated ε∞, and HISS is a double range-separated hybrid. An even number of electrons was relaxed without spin, and then tested for a lower magnetic state in r²SCAN, but in the hybrids only at saddles with a narrow gap. \"HSE06, relaxed\" is no single point, but has each structure converged again in HSE06. At each charge DFT relaxed starting structures about the site, and for a full shell that stayed there a learned potential proposed more. The lowest form at the site was taken, which needn't be the lowest in the cell. Where hops were searched, it then settled, step by step, into any lower minimum that it reaches with its electrons kept, either over less than 0.2 eV or, if that minimum is no hop away, by a way no higher than its lowest hop. Values are for the settled form unless they say otherwise. A vacancy lies at that O site of the perfect film which is left over when all O are matched to those by the least movement, so it can move while trapped electrons stay on some of the same metals. An ionised one often settles at another site, and its main level then includes that move. Annealing, which wasn't done, would let an ionised one find lower sites and the glass close up further about it, and so raise its levels. A formation energy has the Fermi level at the conduction edge, counts O from ½O₂ and H from ½H₂ at rest, and has Kumagai and Oba's correction for a charge's images. A level (q/q′) is the Fermi level at which those charges tie. Levels are counted from the same method's conduction edge in the perfect cell, with its atoms at rest, so a negative one is in the gap and a positive one in the band. That edge is at Γ, from a 2×2×2 mesh. Electrons that spread over more than a quarter of the atoms are the band's, and give no value. Atoms' shares and charges, lengths and harmonic wavenumbers are r²SCAN's. A free energy adds the ideal gas and three modes for each atom that comes or goes, and no other change in the film's vibrations or edges. To see whether the glass itself had relaxed, each full shell's form was undone, with any missing O put back in the best of up to 25 holes. A form one hop away wasn't, and may include such a gain. It's the end of one of the lowest few hops, and others may end lower. In, Ga and Zn count as bonded to O within 2.65, 2.35 and 2.5 Å, and to H within 2.45, 2.2 and 2.25. A bond to O is broken or made if it passes that by 0.15 Å on both sides. Coordinates are in Å from the O, the vacant site, the H or the middle of two H.", "film's_making": "The film is modelled by 6 cubic, periodic and stoichiometric cells of 168 atoms, with no surface and no hydrogen of their own. A learned potential cooled each from a melt, at 10 K/ps from 1,900 to 700 K, at no pressure. 2 more of this film's cells were dropped for beginning to crystallise. r²SCAN relaxed the cells to zero pressure, though a cube keeps a shear stress of about 1 GPa, and aged them: it put a vacancy (neutral, and +2) or a proton at each O, or a hydride beside each metal atom, relaxed, undid that and relaxed again, and kept any form that was over 0.04 eV lower with no O–O or metal–metal bond. A wider search can still find lower ones. A sputtered or ALD film isn't made so, and its structure may differ.", "known_errors": "At 34 sites r²SCAN's search was repeated with twice the effort and another seed. Of their 60 forms, 49 kept their energy within 0.05 eV. Seven came out lower, by up to 0.4 eV (about 30% of r²SCAN's gap), and four higher, by up to 0.75. Forms in five compositions were relaxed again in cells eight times as large, in r²SCAN at the lower cutoff and with no new search. Some bare vacancies then gave their electrons to the band, and fell by 0.4 to 1.5 eV (30% of r²SCAN's gap or more), so the small cell can hold forms that a film wouldn't. They were all three neutral ones whose filled level lay within 0.3 eV of the conduction edge, three of 13 from there to 0.7, and seven of nine at +1 within 0.6, but none of 13 deeper forms. With electrons kept at the defect, 39 levels moved by 0.05 eV (root mean square; 4% of that gap), and 81 formation energies by 0.06, but 20 others, in which more than five atoms move over 0.5 Å, by 0.18 (15%). At the same structures, 16 r²SCAN levels differed in VASP by 0.04 eV, and 40 formation energies by 0.07 (root mean squares; 3 and 5% of the gap). From each method's conduction edge, 29 levels lay on average 0.57 eV higher in r²SCAN than in the RPA with G₀W₀'s edge, and 0.40 higher in HSE06 (19 and 14% of G₀W₀'s gap). DD-PBE0's and HISS's differed from the RPA's by 2 and 5% of it (root mean squares), though their gaps are 17% wider. Where the ionised vacancy barely stays at its site, how far it settles depends on the search. ", "lab_check": "We found no measured thermodynamic level or formation energy of this defect in an amorphous film, so those and their trends with composition are unchecked. In crystalline ZnO, each method makes the vacancy deep, with no stable +1 charge, as is observed. Its filled level's depth there was 32% (1.0 eV) less than its absorption peak's energy in HSE06, which misses our bar of 0.8 eV, and 9 to 11% less in DD-PBE0 and HISS. With no bar set, 53 neutral vacancies' filled levels in amorphous InGaZnO₄ were compared with the mean optical depths of states in two sorts of transistor, which were put down to vacancies only by comparison with DFT. On average HSE06's were 17 and 31% too shallow, DD-PBE0's 36 and 13% too deep, and HISS's within 15%. HSE06's gap of amorphous InGaZnO₄ is 21% under measured ones, and DD-PBE0's and HISS's are 8 to 9% over.", "cell": {"atoms": "In40 Ga8 Zn24 O96", "side_Å": 12.97, "film's_density_g/cm³": 6.31}, "site": "cell 5, site 89 (In2Zn2), an O that was chosen at random, apart from its cell's others", "that_O_in_the_perfect_film": {"its_metals_(and_how_many_O_each_has)": "Zn at 1.91 Å (4 O), Zn at 1.98 Å (4 O), In at 2.16 Å (5 O), In at 2.23 Å (6 O)", "Bader_charge_e": -1.29, "electron's_potential_energy_over_the_mean_at_O_eV": -0.59, "atoms_within_3.5_Å_xyz": "O 0.00 0.00 0.00; Zn -0.09 1.68 -0.90; Zn -0.98 -1.50 -0.85; In -0.49 -0.15 2.10; In 1.82 -1.28 0.22; O 0.17 -2.70 0.24; O 1.48 -0.94 2.38; O 1.93 1.62 1.77; O -2.17 -1.47 1.80; O -1.93 1.44 2.15; O 3.20 0.25 -0.42; O 0.06 1.52 -2.86; O -1.75 2.68 -0.66; O 1.52 2.79 -0.95; Ga 2.73 1.95 0.17; O -0.62 -2.12 -2.68"}, "cell's_gap_eV": {"r²SCAN": 0.99, "HSE06": 2.06, "DD-PBE0": 2.79, "HISS": 2.96, "HSE06, relaxed": 2.12}, "calculated_static_permittivity_in_the_correction": 14.3, "charges": [{"charge": "+2", "starting_structures": "29, of which 15 went to another place or bonding", "has_settled_at_another_O_site": {"its_metals_(and_how_many_O_each_has)": "Zn at 2.00 Å (4 O), In at 2.18 Å (6 O), In at 2.22 Å (6 O), In at 2.25 Å (5 O)", "Bader_charge_e": -1.3, "electron's_potential_energy_over_the_mean_at_O_eV": 0.47}, "from_the_chosen_site_Å": 2.72, "film's_change": {"furthest_move": "O by 2.40 Å", "move_over_0.5_Å": "7 O and 1 Ga", "bonds_broken": "3 In–O, 1 Ga–O and 1 Zn–O", "bonds_made": "4 In–O, 1 Ga–O and 4 Zn–O"}, "atoms_within_3.5_Å_xyz": "Zn -1.42 1.22 -1.07; O -0.01 2.37 -0.25; O -2.03 0.93 0.89; In 1.94 1.54 0.05; In 1.33 -1.55 1.42; O -0.26 -2.47 0.51; In -2.01 -1.16 1.12; O -0.15 -0.60 2.55; O 2.84 -0.32 0.60; O -0.82 0.48 -2.79; O 2.21 0.64 -1.93; In -0.67 2.28 1.86; O 1.37 1.73 2.13; O -2.38 -1.73 -0.94; O 0.86 -2.25 -2.42", "formation_energy_eV": {"r²SCAN": 1.99, "HSE06": 2.15, "DD-PBE0": 2.82, "HISS": 3.31, "HSE06, relaxed": 2.29}, "of_which_the_images'_correction_in_r²SCAN_eV": 0.31, "formation_energy_at_the_chosen_site,_before_it_settles_eV": {"r²SCAN": 2.82, "HSE06": 3.11, "DD-PBE0": 3.78, "HISS": 4.31, "HSE06, relaxed": 3.23}}, {"charge": "+1", "starting_structures": "4, of which 4 gave electrons to the conduction band", "no_form": "r²SCAN found none here, and the hybrids weren't tried."}, {"charge": "0", "starting_structures": "35, of which 9 gave electrons to the conduction band", "trapped_electrons": {"of_the_highest_filled_level": "Zn with 3 O has 17% (and gains 0.55 e), Zn with 3 O has 11% (and gains 0.35 e), In with 4 O has 7% (and gains 0.28 e)", "closest_of_those_metals": "Zn–Zn at 2.66 Å, against 3.30 in the perfect film"}, "film's_change": {"furthest_move": "Zn by 0.37 Å"}, "atoms_within_3.5_Å_xyz": "Zn -0.12 1.33 -0.79; Zn -0.90 -1.21 -0.85; In -0.50 -0.15 1.95; In 1.91 -1.33 0.20; O 0.14 -2.50 0.27; O 1.48 -0.92 2.31; O 1.94 1.63 1.77; O 0.04 1.45 -2.79; O 1.41 2.69 -0.90; O -1.69 2.61 -0.64; O -2.20 -1.45 1.79; O 3.17 0.25 -0.45; O -2.01 1.40 2.16; Ga 2.72 1.94 0.16; O -0.54 -2.05 -2.64; O -2.83 -1.66 -1.10", "trapped_electrons'_Kohn–Sham_level_eV": {"r²SCAN": -0.84, "HSE06": -1.45, "DD-PBE0": -2.15, "HISS": -2.03}, "formation_energy_eV": {"r²SCAN": 3.96, "HSE06": 3.77, "DD-PBE0": 3.8, "HISS": 4.27}}], "level_(+2/0)_from_the_conduction_edge_eV": {"r²SCAN": 0.99, "HSE06": 0.81, "DD-PBE0": 0.49, "HISS": 0.48}, "stable_charge_at_the_conduction_edge,_before_any_hop": {"r²SCAN": "+2", "HSE06": "+2", "DD-PBE0": "+2", "HISS": "+2"}, "those_methods_agree_on_it": true, "levels_with_every_charge_at_the_chosen_site_eV": {"(+2/0)": {"r²SCAN": 0.57, "HSE06": 0.33, "DD-PBE0": 0.01, "HISS": -0.02}}, "notes": ["At charge +2, it settled further once its search was pooled with another in this cell.", "At charge +2, a plain relaxation, as the O left it, took the vacancy to another site, and lower than its form at the chosen site settled, so it settled from there instead.", "At charge +2, the film doesn't go back once the defect is undone, but in r²SCAN stays 0.09 eV over where it began.", "At charge 0, relaxing in HSE06 led to another structure, with a move of 0.5 Å, so that has no value."], "note_on_the_runs": "A run of rough relaxations has up to four, with the time of all and the steps of the longest.", "run_times": ["rough r²SCAN relaxations of a search, in our DFT code, 35 runs (167 to 168 atoms): 60 to 750 s each on 8 vCPUs (AMD EPYC).", "relaxations with a learned potential, and not DFT, 2 runs (167 atoms): 7 to 8 s each on one shared H100.", "rough r²SCAN relaxations of a search, in our DFT code, 9 runs (167 to 168 atoms): 219 to 2,672 s each on 4 vCPUs (AMD EPYC, AMD EPYC 9755, Intel Xeon).", "r²SCAN relaxation and single point, in our DFT code, 5 runs (167 to 168 atoms): 233 to 277 s each on 8 vCPUs (AMD EPYC, AMD EPYC 9755).", "single points in HSE06, DD-PBE0, HISS, with the search for lower states, in our DFT code (167 atoms): 51 s on one H100.", "HSE06 relaxation and single point, in our DFT code (167 atoms): 21 s on one H100.", "single points in HSE06, DD-PBE0, HISS, with the search for lower states, in our DFT code, 3 runs (167 to 168 atoms): 36 to 54 s each on one H200.", "HSE06 relaxation and single point, in our DFT code, 3 runs (167 to 168 atoms): 24 to 27 s each on one H200.", "the molecule O₂ in each method, in our DFT code (2 atoms): 43 s on one H200.", "r²SCAN force constants by finite differences, in our DFT code (168 atoms): 283 s on 8 vCPUs (AMD EPYC).", "single points in r²SCAN, HSE06, DD-PBE0, HISS, with the search for lower states, in our DFT code (168 atoms): 136 s on one H200.", "single points in HSE06, with the search for lower states, in our DFT code (168 atoms): 36 s on one H200."]}